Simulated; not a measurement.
{"material": "amorphous SiO₂/largely crystalline HfO₂ with an oxide layer of Tl", "family": "dipole layers between amorphous silica and largely crystalline hafnia", "design": {"dopant": "Tl", "codopant": null, "share": 50}, "added_cations_1e14_per_cm2": {"Tl": 7.26}, "method": "Learned potentials made this structure. NEP89 quenched the two films, and PET-MAD relaxed them, and then, with every mass set to 25 u, melted the middle of the stack at 5000 K, held it at 3200 K for 4.5 ps, cooled it to 1400 K in 9 ps and then to 100 K, and relaxed it. r²SCAN at 500 eV (PAW, Γ point, dipole correction) then relaxed it for up to 12 steps, towards 0.12 eV/Å. Atoms tagged 0 stayed where the potentials put them, and those tagged 2 moved as one body. The undoped stacks' and crystalline oxides' values were calculated beforehand in the DFT code, with the same PAW files. A threshold shift is the vacuum step of a blank, which is the same stack with a layer of HfO₂, less this stack's.", "check_against_measurements": {"summary": "This method missed its check against measured shifts twice. At first, against the stack with no layer, only three of La, Al, Y, Mg and Sc had the right sign, where four were asked. The blank was brought in after that, and Ti, Ta, Sr and three lanthanides were tried, the last with Y standing in for them in the melt. Differences between layers were then 0.32 V off (root mean square), where 0.25 was allowed and predicting no change gives 0.44. Against the blank, ten of the 11 shifts were too negative, and two of the three measured as positive weren't reproduced. The most negative shift was about twice the largest reported for it, and for the four new elements with negative measured shifts, differences were no better than predicting none. So the check supports a large change's direction, and not its size. Most measured doses are unknown, and two values are inferred from abstracts. The other elements, and the gap, thickness and energy, are unchecked.", "properties": {"threshold shift": {"bar": "missed, with differences between layers 0.32 V off, where 0.25 was allowed and predicting no change gives 0.44, and two of three measured positive shifts not reproduced", "least_change_taken_as_resolved": "0.75 V"}}}, "limits": "There is no silicon channel, gate metal or fixed charge, and the layer was put at the interface by hand. The potentials have no explicit long-range electrostatics. PET-MAD's energies favour large dipoles more than r²SCAN's do, so it probably exaggerates differences between layers. The slab's free faces can set its gap. The melt's height is fixed by an assumed volume for each oxide, which the added thickness mostly repeats.", "zero_of_the_shifts": "The blank only adds HfO₂ to HfO₂, which should shift nothing, yet its vacuum step lies 0.26 ± 0.05 V from that of the stack with no layer, for an unknown cause. So the zero of these shifts is unsure by about that much, and those from the blank were mostly more negative than the measured ones.", "cells": 122, "threshold_shift_V": {"mean": -1.111, "standard_error": 0.082}, "added_thickness_angstrom": {"mean": 2.678, "standard_error": 0.028}, "slab_gap_r2SCAN_plus_HSE06_opening_eV": {"mean": 3.563, "standard_error": 0.042}, "energy_per_cation_from_crystalline_oxide_eV": {"mean": -0.694, "standard_error": 0.036}, "single_cells_shifts_V": [-0.76, -1.2, -0.11, -2.44, -2.09, -1.39, 0.0, -0.91, -1.06, -0.76, -1.06, -1.1, 0.04, -1.2, -1.49, -0.49, -3.42, -2.44, -0.38, -0.89, -4.13, -1.32, -2.89, -1.25, 0.07, -0.92, -2.8, -2.72, -1.31, -0.67, -0.54, -1.34, -1.27, -0.33, -0.56, -0.96, -0.73, -0.97, -1.0, -0.99, -1.65, -0.68, -2.94, -1.47, -1.96, -0.64, -0.85, -0.22, -0.73, -0.9, -0.25, -0.81, -0.93, -0.48, -0.21, -0.16, -1.18, -1.96, -0.7, -1.02, -0.29, -1.69, -1.41, -1.8, -0.03, 1.32, -2.63, -1.09, -0.87, -1.0, 0.66, -1.76, -0.34, -0.49, -0.64, -0.86, -1.39, -1.68, -1.29, -1.77, -1.46, -2.1, -1.08, -0.38, -1.28, -2.56, -1.73, -3.81, -0.93, -0.16, -0.8, 0.06, 0.45, -1.06, -0.25, -1.49, -2.12, -2.23, -1.88, -0.94, -2.4, 0.01, -3.4, -1.4, -0.85, -1.67, -0.59, -0.76, -0.23, -1.21, -0.77, -0.77, -0.96, -1.56, -0.47, -0.77, 0.36, -0.67, -1.73, 0.4, -0.64, -1.12], "report": "Means over 122 cells, each ± its standard error. Learned potentials melted, quenched and relaxed them, and r²SCAN relaxed their middles further.\nLeft out: 6 because an atom of the melt reached an outer face.\nThreshold shift from the blank: −1.11 ± 0.08 V. Single cells scatter by 0.90 V, with quartiles of −1.49, −0.97 and −0.60 V.\nThat is a dipole of −0.41 ± 0.03 D for each added cation, counted positive where the hafnia's side is positive.\nFrom the stack with no layer, the shift would be −0.86 ± 0.08 V. The check against measurements didn't settle which zero is better.\nFormal ionic charges on the same atoms, with no electronic screening, would give −5.00 ± 0.43 V from the blank.\nIn 4 of the cells, HSE06 at fixed atoms moves the shift by −0.08 ± 0.03 V. That isn't included.\nNo measured shift was compared for Tl.\nTl: effective coordination number 3.1, with Tl–O bonds of 2.58 Å. Of its oxygens, 43% also bind Si and 64% Hf. Its depths have a standard deviation of 1.8 Å.\nAgainst the stack with no layer, Si–O–Si bridges change by +1.7 ± 0.2 a cell, and oxygens on just one Si by −3.2 ± 0.3. Against the blank, whose HfO₂ itself opens about two bridges, they change by +3.8 ± 0.1 and −7.3 ± 0.3.\nThickness added to the stack with no layer: +2.68 ± 0.03 Å. The melt was held 2.55 Å taller, by an assumed 35.2 Å³ for each added cation with its oxygen, so this thickness mostly repeats an input.\nGap of the whole slab: 3.56 ± 0.04 eV, against 5.09 in the blank. It is r²SCAN's mean of 2.95 eV, plus the 0.61 eV that HSE06 adds in 4 of the cells.\nIn r²SCAN the highest filled state lies 61% on O, 35% on Tl, with 4% in the two unmelted outer layers. In r²SCAN the lowest empty state lies 59% on Tl, 32% on O, 5% on Hf, with 6% in the two unmelted outer layers. A state's shares are as the DFT code divides it among the atoms, and another division would give other shares.\nEnergy to take in a cation from Tl₂O (space group 166, at its PBEsol structure): −0.69 ± 0.04 eV. It includes what the fast quench leaves in the glass.\nr²SCAN's root mean square force on the melted atoms was 0.24 eV/Å before it relaxed them. The largest force left in a cell has a median of 0.11 eV/Å, and is at most 1.23.", "run_times": ["melt and quench of 2 cells with the learned potential PET-MAD, 64 runs (156 atoms): 1,839 to 5,260 s each on 4 vCPUs (AMD EPYC, Intel Xeon).", "r²SCAN relaxation, 122 runs (156 atoms): 89 to 1,435 s each on 16 vCPUs (AMD EPYC, Intel Xeon).", "HSE06 single point, 4 runs (156 atoms): 441 to 870 s each on 16 vCPUs (AMD EPYC, Intel Xeon)."]}